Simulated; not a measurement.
{"formula": "HfPd6Ga", "space_group": "P4/mmm", "property": "relaxed structure and formation energy", "method": {"name": "r²SCAN", "program": "dft", "known_error": "On alloys and other crystals with few anions or none in our tests, it missed measured formation enthalpies by 0.05 eV per atom and volumes by 1.5% on average. Its competing phases and elements may have used any of our builds. Put on one zero, their energies agreed within 0.13 meV per atom in nine of ten, but about one magnetic run in fifty ended in another state."}, "notes": ["A learned potential took the relaxation's first steps, and DFT finished it. No distortion of lower symmetry was looked for, except any that an order of spins or orbitals brings, so the crystal may be unstable against one.", "The values with spin–orbit coupling rest on a further run, with no atom moved. All the others leave it out.", "The hull is built from a list of measured and predicted phases of these elements, in the same method. Most of those were relaxed by a learned potential and then loosely by DFT, which in a few left the potential's cell as it was.", "In our tests the cohesive energies of 22 transition metals missed by 0.4 eV per atom on average, and a compound carries its elements' errors in proportion.", "The states at the Fermi level are averaged over about 0.1 eV.", "A label such as Pd1 counts that element's sites, in the structure's order.", "The formation energy is relative to hcp Hf, fcc Pd (ferromagnetic in r²SCAN, unlike the real metal; the moments lower that metal by about 10 meV per Pd atom) and α-Ga."], "values": {"formation_energy_eV_per_atom": -0.689, "energy_above_hull_meV_per_atom": 17, "cohesive_energy_eV_per_atom": 4.91, "band_gap_eV": 0.0, "states_at_fermi_level_per_eV_per_atom": 0.29, "unenhanced_sommerfeld_coefficient_mJ_per_K2_per_mol_of_atoms": 0.69, "density_g_per_cm3": 12.06, "volume_Å3_per_atom": 15.27, "magnetic_order": "none", "formation_energy_with_spin_orbit_eV_per_atom": -0.687, "band_gap_with_spin_orbit_eV": 0.0, "states_at_fermi_level_with_spin_orbit_per_eV_per_atom": 0.3, "dimensions_of_bonding": 3, "is_polar": false, "nearest_neighbours_Å": {"Pd–Ga": 2.77, "Pd–Pd": 2.78, "Hf–Pd": 2.79}, "neighbours": {"Hf": "12 Pd at 2.79 Å [cuboctahedron]", "Pd1": "8 Pd at 2.78 Å, 2 Hf at 2.79 Å and 2 Ga at 2.79 Å [cuboctahedron]", "Pd2": "2 Ga at 2.77 Å, 8 Pd (6 at 2.78 and 2 at 2.81 Å) and 2 Hf at 2.79 Å [cuboctahedron]", "Ga": "12 Pd (8 at 2.77 and 4 at 2.79 Å) [cuboctahedron]"}, "shortest_distances_of_other_pairs_Å": {"Hf–Hf": 3.91, "Ga–Ga": 3.91, "Hf–Ga": 3.95}, "lowest_mixture_of_other_formulas": [{"formula": "Hf3Pd12Ga", "space_group": "P4/mmm", "share_of_atoms": 0.4, "formation_energy_eV_per_atom": -0.8, "structure_is_by_analogy": true}, {"formula": "Pd2Ga", "space_group": "Pnma", "share_of_atoms": 0.3, "formation_energy_eV_per_atom": -0.645, "structure_is_from": "the Materials Project"}, {"formula": "HfPd5", "space_group": "Cmmm", "share_of_atoms": 0.3, "formation_energy_eV_per_atom": -0.64, "structure_is_from": "the Materials Project"}], "energy_above_that_mixture_meV_per_atom": 17}, "structure": {"cell": {"a": 5.588, "c": 3.912}, "sites": [["Hf", "1a", 0, 0, 0], ["Pd", "2f", 0, 0.5, 0], ["Pd", "4k", 0.2516, 0.2516, 0.5], ["Ga", "1c", 0.5, 0.5, 0]], "relaxed_in": "r²SCAN", "before_relaxation": {"source": "a calculated one from the Alexandria database", "space_group": "P4/mmm", "cell": {"a": 5.637, "c": 3.942}, "sites": [["Hf", "1a", 0, 0, 0], ["Pd", "2f", 0, 0.5, 0], ["Pd", "4k", 0.2511, 0.2511, 0.5], ["Ga", "1c", 0.5, 0.5, 0]]}}, "notes_on_the_results": {"notes": ["Another structure of this formula, one built by analogy with a form of HfPt₆Ga, in space group P4/mmm too but with its atoms arranged differently, lies 16 meV per atom below the crystal. That structure has a formation energy of −0.705 eV per atom and 15.2 Å³ per atom, and is listed with 8 atoms in its primitive cell. On its own mesh of k-points, that structure's gap is zero in r²SCAN.", "The relaxed crystal is itself among the listed phases, one from Alexandria.", "No lower state came from starting with parallel spins."]}, "run_times": {"relaxation_and_ground_state": ["The learned potential PET-MAD, first guess at the structure, which DFT may not use (8 atoms): 16 s on 4 vCPUs (AMD EPYC).", "r²SCAN single point, 5 runs (8 atoms): from 4 s (250 k-points, light settings) to 20 s (700 k-points) on 4 vCPUs (Intel Xeon), summing to 62 s.", "r²SCAN relaxation, 2 runs (8 atoms, 4 steps): 10 s (300 k-points) and 32 s (700 k-points) on 4 vCPUs.", "r²SCAN single point with band energies (8 atoms, 350 k-points, bands at 181 k-points): 16 s on 4 vCPUs (AMD EPYC 9R45).", "r²SCAN single point with density of states (8 atoms, 250 k-points, 2,000-point k-mesh for the density of states): 32 s on 4 vCPUs (Intel Xeon Platinum 8488C).", "r²SCAN+SOC single point with density of states (8 atoms, 250 k-points, 2,000-point k-mesh for the density of states): 4 s on one H100 GPU.", "Together these used 11 vCPU-minutes and 4 s of an H100."]}}